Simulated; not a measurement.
{"formula": "Li2FeF5", "space_group": "C2/c", "property": "refractive index and optical absorption", "method": {"name": "r²SCAN+U by independent particles, moved to HSE06's gap, without excitons, local fields, phonons or spin–orbit coupling", "program": "dft", "known_error": "We have no test on magnets, and in our tests on 54 other crystals with direct gaps over 1.2 eV, it missed the refractive index measured below the gap by 3% on average."}, "notes": ["In a magnet one shift for all transitions is crude, and those within an ion's own shell, which colour many such crystals, are missing.", "The onsets share the error of HSE06's gap. In our tests on 44 magnetic insulators of 3d metals, HSE06 missed the measured gap, mostly an edge of absorption, by 0.7 eV on average, and was usually too wide.", "The remaining notes are on the crystal's structure and ground state.", "In our tests on five chlorides and bromides, the gap in r²SCAN with a U was up to 1.5 eV too narrow. We have tested no fluoride, whose gap may be several eV too narrow.", "r²SCAN+U can choose the wrong magnetic order, or give one to a crystal that really has none."], "caution": "Some of these results are doubtful; see the notes after them.", "structure": {"cell": {"a": 9.975, "b": 5.054, "c": 7.14, "beta": 111.65}, "sites": [["Li", "8f", 0.1362, 0.4818, 0.2304], ["Fe", "4a", 0, 0, 0], ["F", "4e", 0, 0.819, 0.25], ["F", "8f", 0.0821, 0.3247, 0.4508], ["F", "8f", 0.185, 0.1471, 0.1481]], "relaxed_in": "r²SCAN+U (U = 2.5 eV on Fe)", "starting_structure": "a calculated one from the Materials Project"}, "values": {"refractive_index_at_long_wavelengths": 1.49, "electronic_permittivity": 2.23, "refractive_index_at_589_nm": 1.51, "refractive_index_at_589_nm_by_polarisation": {"at 14° from c": 1.48, "at 35° from a": 1.52, "along b": 1.53}, "birefringence_at_long_wavelengths": 0.041, "birefringence_at_589_nm": 0.044, "abbe_number": 46, "onset_of_direct_absorption_at_1_per_μm_eV": 5.05, "onset_above_band_gap_eV": 0.09, "onset_of_direct_absorption_at_10_per_μm_eV": 5.72, "direct_absorption_at_589_nm_per_μm": 0, "efficiency_of_an_ideal_solar_cell_0.5_μm_thick_by_direct_absorption_percent": 0.0}, "ground_state": {"method": "r²SCAN+U", "program": "dft", "energy_above_hull_meV_per_atom": 8, "magnetic_order": "antiferromagnetic"}, "notes_on_the_results": {"notes": ["Every transition is moved up by 1.35 eV, which makes the least direct gap 4.98 eV, as in HSE06. That is also its band gap, to within 0.02 eV.", "The transition across r²SCAN+U's least direct gap is forbidden or nearly so: its Kane energy 2|p|²/m is under 0.01 eV. No transition at that point up to 3.0 eV higher has a mean Kane energy of 1 eV.", "Some polarisation reaches 1 per μm at 5.04 eV, but from 5.28 to 5.66 eV none does, and only at 5.72 eV do they all. The first polarisation lies at 6° from c and the last nearly perpendicular to the bc plane, 78° apart. In between, the strongest absorption falls back to 0.00 per μm, at 5.44 eV.", "Up to 12 eV, the mean ε₂, smoothed by 0.1 eV, has peaks of 1.6 at 6.6 eV, 1.6 at 8.0 eV, 1.4 at 8.5 eV and 1.5 at 9.1 eV.", "A weaker band lies below the main absorption, and the onset at 1 per μm may be either's."]}, "run_times": {"this_property": ["HSE06 single point with band energies (32 atoms, 18 k-points, bands at 7 k-points, spin-polarised): 57 s on 16 vCPUs (Intel Xeon).", "r²SCAN+U single point with independent-particle optics (32 atoms, 120 k-points, 60-point k-mesh for the optics, 214 bands, k·p interpolation between the k-points, spin-polarised): 2.1 min on 16 vCPUs (Intel Xeon).", "r²SCAN+U single point with independent-particle optics (32 atoms, 120 k-points, 1 k-point for the optics, 70 empty bands, spin-polarised): 40 s on 16 vCPUs (AMD EPYC).", "Together these used 59 vCPU-minutes."]}}